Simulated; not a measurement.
{"formula": "SiC", "space_group": "F-43m", "property": "relaxed structure and ground state", "method": {"name": "PBE0", "program": "dft", "in_general": "The crystal is relaxed with density functional theory in a plane-wave PAW code, using PBE0, a hybrid functional with a quarter of exact exchange, with spin. DFT starts from a learned potential's guess (PET-MAD or PET-OMat) where that lies near the starting structure, and from the starting structure too where the guess goes far. A few collinear magnetic orders are tried wherever a moment survives, and the relaxation keeps the starting symmetry unless such an order lowers it. All this is at 0 K, for perfectly ordered crystals, without zero-point energy, spin–orbit coupling, a Hubbard U or long-range dispersion forces. Here r²SCAN relaxes each crystal first and searches its magnetic orders. PBE0 then relaxes it again on a coarser k-mesh, and its energy is corrected to the usual mesh by the change that r²SCAN shows between the two. In HSE06, where we tested it, that leaves an error of about 2 meV per atom in an insulator, and up to 20 in a metal. Where both functionals give a crystal no moments and a gap of over 0.15 eV, and r²SCAN shows that the coarser mesh displaces its structure, that is corrected in the same way."}, "structure": {"cell": {"a": 4.348}, "sites": [["Si", "4a", 0, 0, 0], ["C", "4c", 0.25, 0.25, 0.25]], "relaxed_in": "PBE0", "starting_structure": "a measured one from the Crystallography Open Database", "before_relaxation": {"space_group": "F-43m", "cell": {"a": 4.358}, "sites": [["Si", "4a", 0, 0, 0], ["C", "4c", 0.25, 0.25, 0.25]]}}, "values": {"volume_Å3_per_atom": 10.28, "density_g_per_cm3": 3.24, "formation_energy_eV_per_atom": -0.28, "band_gap_eV": 2.94, "least_direct_gap_eV": 6.46, "magnetic_order": "none"}, "measured": ["Measured at an unlisted temperature: a = 4.358 Å (Burdick and Owen, Journal of the American Chemical Society, 1918; COD 1011031). Cells that old were often given in kX units, and so may be 0.2% too short. The relaxed volume is 0.7% smaller."], "notes_on_the_results": {"notes": ["Relaxed SiC: space group F-43m, 2 atoms in the primitive cell, 10.28 Å³ per atom, 3.24 g/cm³", "Neighbours: Si has 4 C at 1.88 Å [SiC₄ tetrahedron]. C has 4 Si at 1.88 Å. The shortest Si–Si distance is 3.07 Å.", "Formation energy: −0.280 eV per atom, from Si (space group Fd-3m) and graphite (space group P6_3/mmc).", "Magnetism: no moments.", "r²SCAN had relaxed the crystal to 10.33 Å³ per atom.", "Band gap (PBE0): 2.94 eV, indirect, from Γ to X. The least direct gap is 6.46 eV, at X. On this structure r²SCAN's gap is 1.71 eV, and its least direct gap is 5.05 eV."]}, "run_times": {"this_calculation": ["r²SCAN single point, 4 runs (2 atoms): from 1 s to 4 s (both of those: 12×12×12 k-mesh) on 4 vCPUs, summing to 9 s.", "r²SCAN relaxation (2 atoms, 432 k-points, 4 steps): 1 s on 4 vCPUs (Intel Xeon 6975P-C).", "PBE0 relaxation (2 atoms, 6×6×6 k-mesh, 4 steps): 6 s on 16 vCPUs (Intel Xeon).", "r²SCAN single point with band energies, 4 runs (2 atoms, 432 k-points): from 1 s (bands at 108 k-points) to 1 s (bands at 4 k-points) on 4 vCPUs (Intel Xeon), summing to 4 s.", "PBE0 single point with band energies (2 atoms, 432 k-points, bands at 1 k-point): 26 s on 16 vCPUs (Intel Xeon).", "Together these used 9.5 vCPU-minutes."]}}